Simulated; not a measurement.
{"formula": "SrLaAg3", "space_group": "Cmcm", "property": "Bader charges", "method": {"name": "r²SCAN, with Bader's analysis of the density", "program": "our DFT code", "known_error": "In our tests on over 100 crystals, our DFT code's and VASP's mean charges of an element differed by 0.01 e in the median, and by about 0.3 e at most, in perchlorates, where our DFT code's match a calculation with all the electrons."}, "notes": ["Sites are numbered by element in the order of the structure's list, and are given only where an element's atoms differ by 0.05 e or more.", "A Bader charge is not an oxidation state: in a salt it's usually smaller, and in an alloy it also counts how the atoms share the space.", "Our own script averages the atoms' charges, and gives any maximum of the density on a bond between two like atoms of a non-metal or metalloid to those atoms.", "Electrons between the atoms, as in an electride, count as an atom's unless the density has a maximum there.", "The remaining notes are on the crystal's structure and ground state.", "r²SCAN can give a metal moments that are too large, or that the real one lacks, and can choose the wrong order."], "caution": "The crystal's structure or ground state is in some doubt; see the notes after the results.", "values": {"mean_charges_e": {"Sr": 1.4, "La": 1.22, "Ag": -0.87}, "charges_of_unlike_sites_e": {"Ag1": -0.79, "Ag2": -0.71, "Ag3": -1.11}, "mean_basin_volumes_Å3": {"Sr": 20.7, "La": 28.0, "Ag": 29.9}}, "structure": {"cell": {"a": 4.087, "b": 29.144, "c": 4.647}, "sites": [["Sr", "4c", 0, 0.0717, 0.25], ["La", "4c", 0, 0.794, 0.25], ["Ag", "4c", 0, 0.381, 0.25], ["Ag", "4c", 0, 0.4753, 0.25], ["Ag", "4c", 0, 0.6742, 0.25]], "relaxed_in": "r²SCAN", "starting_structure": "a calculated one from the Alexandria database"}, "ground_state": {"method": "r²SCAN", "program": "our DFT code", "energy_above_hull_meV_per_atom": 35, "magnetic_order": "ferromagnetic", "kind_of_order_is_decided_in_this_method": false}, "notes_on_the_results": {"notes": ["The remaining notes are on the crystal's structure and ground state.", "The magnetic order is undecided, since a rougher run with opposed spins, which are slight within the atomic spheres, ended near or below parallel spins and wasn't followed up."]}, "run_times": {"this_property": ["Our DFT code, r²SCAN single point with Bader charges (10 atoms, 432 k-points, spin-polarised): 71 s on 16 vCPUs (AMD EPYC)."]}}